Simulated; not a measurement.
{"formula": "TlCe4S8", "space_group": "C2/m", "property": "magnetic ground state among collinear orders", "method": {"name": "r²SCAN+rVV10", "program": "dft", "known_error": "On compounds of Ce, Yb and the actinides in our tests, it told rightly whether a magnet has a net moment or is an antiferromagnet in 29 of 41, and gave moments to 30 of 43 that have no magnetic order. Its competing phases and elements may have used any of our builds. Put on one zero, their energies agreed within 0.13 meV per atom in nine of ten, but about one magnetic run in fifty ended in another state."}, "notes": ["The moments are spins alone, and a site's is that within a sphere whose radius is about 0.4 of its atom's shortest bond.", "A label such as Ce2 counts that element's sites, in the structure's order.", "The values with spin–orbit coupling rest on a further run, with no atom moved and the spins started along c. All the others leave it out.", "The polarisation is averaged over about 0.1 eV.", "r²SCAN leaves the 4f electron of trivalent Ce at the Fermi level, which can make an insulator a metal. A partly filled 4f shell has several states in r²SCAN, and a calculation can end in one that is up to 0.1 eV per atom above the lowest.", "r²SCAN+rVV10 can give a metal moments that are too large, or that the real one lacks, and can choose the wrong order.", "The moment on Ce is the spin alone, without the orbital moment, which opposes the spin and is usually larger."], "caution": "Some of these results are doubtful; see the notes after them.", "structure": {"cell": {"a": 14.287, "b": 8.266, "c": 9.882, "beta": 134.88}, "sites": [["Tl", "2a", 0, 0, 0], ["Ce", "4h", 0, 0.2527, 0.5], ["Ce", "4i", 0.2703, 0, 0.5395], ["S", "4i", -0.0025, 0, 0.3182], ["S", "4i", 0.4738, 0, 0.292], ["S", "8j", 0.2395, 0.2344, 0.3037]], "relaxed_in": "r²SCAN+rVV10", "starting_structure": "a calculated one from the Alexandria database"}, "values": {"magnetic_order": "ferromagnetic", "kind_of_order_is_decided_in_this_method": false, "net_moment_μB_per_formula_unit": 1.0, "magnetisation_T": 0.028, "site_moments_μB": {"Ce2": 0.54}, "spin_polarisation_at_fermi_level_percent": 99, "whole_band_gap_of_the_insulating_spin_eV": 1.01, "with_spin_orbit": {"sizes_of_spin_moments_μB": {"Ce": {"from": 0.02, "to": 0.51}}, "net_spin_moment_μB_per_formula_unit": 0.95}, "without_it_on_the_same_k_points": {"sizes_of_spin_moments_μB": {"Ce": {"from": 0.02, "to": 0.54}}, "net_spin_moment_μB_per_formula_unit": 1.0}, "list_of_orders": [{"order": "parallel spins", "energy_meV_per_magnetic_atom": 0}, {"order": "spins opposed in none of the Ce2–Ce2 pairs at 4.17 Å, none at 6.45 Å and all at 7.14 Å", "energy_meV_per_magnetic_atom": 0.1}, {"order": "spins opposed in half of the Ce2–Ce2 pairs at 4.17 Å, all at 6.45 Å and all at 7.14 Å", "energy_meV_per_magnetic_atom": 1.2}, {"order": "spins opposed in half of the Ce2–Ce2 pairs at 4.17 Å, all at 6.45 Å and none at 7.14 Å", "energy_meV_per_magnetic_atom": 1.2}, {"order": "spins opposed in all of the Ce2–Ce2 pairs at 4.17 Å, none at 6.45 Å and none at 7.14 Å", "energy_meV_per_magnetic_atom": 2.3}]}, "ground_state": {"method": "r²SCAN+rVV10", "program": "dft", "energy_above_hull_meV_per_atom": 167}, "notes_on_the_results": {"notes": ["By their coarse meshes of k-points, the list's energies can be several meV off.", "The magnetic order is undecided, since the lowest states are too close to rank with confidence. One of them has opposed spins and no net moment, and the values are for another.", "This is the lowest state found from 13 collinear starts. The list's distances and energies, per magnetic atom, are from rougher runs with fewer k-points, on the structure relaxed from parallel spins. With the full k-points, and relaxed only where that promised a gain, the best other state lies 0.1 meV per magnetic atom higher. The list leaves out further states, from +2.1 up. The atoms that count as magnetic here are half of the Ce.", "The ground state's Fermi level lies less than 0.1 eV above a gap of about 0.8 eV, with 1 electron between them for every 13 atoms. It is a half-metal, with its gap in the minority spin.", "Spin–orbit coupling takes the ground state's density of states at the Fermi level from 0.84 to 1.13 per eV per atom. So large a change may come from a sharp peak, and is then unreliable."]}}